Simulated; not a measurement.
{"formula": "BiCoPaO5", "space_group": "C2/c", "property": "magnetic ground state among collinear orders", "method": {"name": "r²SCAN+U (U = 2.3 eV on Co)", "program": "dft", "known_error": "On oxides and halides with a U in our tests, it told rightly whether a magnet has a net moment or is an antiferromagnet in 158 of 184, missed measured ordered moments by 0.3 μB on average, and gave an order to 10 of 11 that really have none."}, "notes": ["The moments are spins alone, and a site's is that within a sphere whose radius is about 0.4 of its atom's shortest bond.", "A label such as O2 counts that element's sites, in the structure's order.", "The values with spin–orbit coupling rest on a further run, with no atom moved and the spins started along c. All the others leave it out.", "Few compounds of Pa have been made, so a missing competing phase is likelier than usual.", "In our tests on oxides, the gap in r²SCAN with a U missed measured ones by 0.5 eV on average, and was about as often too wide as too narrow.", "With spin–orbit coupling a gap in r²SCAN+U is usually too narrow, so it needn't be nearer the real one than the gap without."], "caution": "Some of these results are doubtful; see the notes after them.", "structure": {"cell": {"a": 6.903, "b": 9.861, "c": 7.783, "beta": 111.52}, "sites": [["Bi", "4e", 0, 0.3682, 0.25], ["Co", "4e", 0, 0.6892, 0.25], ["Pa", "4a", 0, 0, 0], ["O", "4e", 0, 0.0968, 0.25], ["O", "8f", 0.1365, 0.1819, 0.6449], ["O", "8f", 0.1611, 0.4528, 0.9241]], "relaxed_in": "r²SCAN+U (U = 2.3 eV on Co)", "starting_structure": "a calculated one from the Alexandria database"}, "values": {"magnetic_order": "antiferromagnetic", "kind_of_order_is_decided_in_this_method": true, "net_moment_μB_per_formula_unit": 0.0, "site_moments_μB": {"Co": [2.47, -2.47], "O2": [0.04, -0.04], "O3": [0.04, -0.04]}, "with_spin_orbit": {"sizes_of_spin_moments_μB": {"Co": 2.47}}, "without_it_on_the_same_k_points": {"sizes_of_spin_moments_μB": {"Co": 2.47}}, "list_of_orders": [{"order": "the ground state's order (spins opposed in all of the Co–Co pairs at 4.32 Å, none at 5.39 Å and all at 6.02 Å)", "energy_meV_per_magnetic_atom": -1.2}, {"order": "spins opposed in all of the Co–Co pairs at 4.32 Å, half at 5.39 Å and half at 6.02 Å", "energy_meV_per_magnetic_atom": -1.1}, {"order": "spins opposed in all of the Co–Co pairs at 4.32 Å, all at 5.39 Å and none at 6.02 Å", "energy_meV_per_magnetic_atom": -0.8}, {"order": "spins opposed in half of the Co–Co pairs at 4.32 Å, all at 5.39 Å and half at 6.02 Å", "energy_meV_per_magnetic_atom": -0.6}, {"order": "parallel spins", "energy_meV_per_magnetic_atom": 0}]}, "ground_state": {"method": "r²SCAN+U", "program": "dft", "energy_above_hull_meV_per_atom": 164}, "notes_on_the_results": {"notes": ["By their coarse meshes of k-points, the list's energies can be several meV off.", "Spins are opposed in all of the Co–Co pairs at 4.32 Å and in none at 5.39 Å. The spins form alternating (100) layers, 3.2 Å apart.", "This is the lowest state found from 11 collinear starts. The list's distances and energies, per Co, are from rougher runs with fewer k-points, on the structure relaxed from parallel spins. With the full k-points, and relaxed only where that promised a gain, this state lies 1.2 meV per Co below parallel spins. Relaxing this order promised next to no gain, so its structure is the one to which the parallel start relaxed. The list leaves out further states, from −0.4 up.", "The electrons with a U may settle in several states, and this is the lowest that a search found in this cell.", "The ground state's band edges weren't searched for again with spin–orbit coupling, so its gap with that may be too wide."]}}